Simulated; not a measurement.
{"subject": "A step of wet etching: the Si–Sn bond of Si(OH)₃–SnH₃, attacked in water by HF, with 3 further water molecules", "context": "The cluster is a free molecule that stands for one site of SiGeSn, with no lattice to hold it. The etchant is met in dilute HF. Clusters and etchants are crossed systematically, so this needn't be a workable etch, and one step's rate isn't a film's etch rate.", "cluster_smiles": "O[Si:1](O)(O)[SnH3:2]", "etchant_smiles": "[FH:3]", "numbered_atoms": "1 is the centre, 2 leaves it, and 3 or an atom like it attacks. Protons on N, O, S and halogens are free to move, so the names are of the starting forms.", "total_charge": 0, "method": {"search": "A learned potential (OrbMol-v2), with a correction for the solvent that we fitted to DFT, searched at random for the complexes, intermediates and saddles, with protons passing directly or by way of the other molecules. It kept only paths on which the named etchant breaks the named bond, though a water may bind the centre too, and which leave the cluster's other bonds whole. So an attack by another of the molecules, on another bond or on a capping group may be faster. Most of that search ran on a quicker network that we taught to copy the potential, which then refined the lowest. All structures are closed shells, so no path by way of radicals, or of the solid's own electrons and holes, was searched.", "structures_and_vibrations": "B3LYP-D4 in PySCF, in a C-PCM continuum of water with SMD's radii (but at least 2 Å for metals), then converged the lowest candidates, followed each saddle downhill to both its ends by relaxations in short steps, and gave the vibrations, by differences of its forces. Its basis is def2-SVP on H to F, and def2-TZVP on heavier atoms without the main groups' f functions, with diffuse functions on N, chalcogens and halogens. Every structure, vibration and energy here is from DFT or beyond. ", "energies": "Final energies are single points by PySCF, in the def2-TZVPD basis with density fitting, in SMD's continuum of water at 25 °C, with SMD18's radii for Br and I and at least 2 Å for each metal. Elements past Kr have def2's scalar-relativistic core potentials, and there is no other relativity, no spin–orbit coupling and no counterpoise correction. The second continuum is C-PCM, with 1.2 times the van der Waals radii (1.32 Å for H, and at least 2.4 Å for metals) and no surface tensions. The values in a vacuum are on the same structures. There most ions with two or more negative charges don't bind their last electrons, which only the basis holds in. CCSD(T) is a composite estimate of its basis limit in a vacuum, with ωB97M-V's solvation energy added: Hartree–Fock in quadruple zeta, MP2's correlation extrapolated from triple and quadruple zeta (both by PySCF), and Psi4's DLPNO-CCSD(T) less its local MP2 in triple zeta, with its normal cut-offs, but for a tight one on pairs and looser ones on triples. The bases are jun-cc-pV(n+d)Z for H, B to F and Al to Cl, cc-pwCVnZ for the d block, and aug-cc-pwCVnZ less its highest diffuse shell for the heavier p block, with core potentials from Cu on. The d block's outer cores and the heavier p block's d shells are correlated, and other cores are frozen. On 14 small reactions of ours, the local approximation was 0.014 eV (0.6% of their mean size) from canonical CCSD(T) on average, and at most 0.04 eV (3%), and bound every complex a little too weakly.", "charges_and_bond_orders": "Charges, Wiberg's bond orders (both in intrinsic atomic orbitals) and frontier levels are ωB97M-V's in SMD. Atoms are numbered by their lines in that point's own structure, and angles are in degrees.", "free_energies": "A free energy adds to each method's energy the zero-point and thermal terms of a rigid rotor and harmonic oscillator, with Grimme's free-rotor entropy for soft modes, at 1 mol/L. Each state is the lowest arrangement that was found for it, with no symmetry number or entropy of conformers, so values are for one bond. Changes of conformer and of hydrogen bonds, the moves of protons away from an intermediate's centre or within the reactants' and products' complexes, and a metal's uptake of water are all taken to be fast.", "barriers_and_rates": "The barrier is the largest rise in free energy along the path, from the separate reactants, their complex, or any intermediate that is reached before that rise's top. B3LYP-D4, with estimated thermal terms, judges which minima off the path are so reached. But where such a minimum seemed deep enough to raise the barrier, and its way in lay within about 30 kJ/mol of that top, ωB97M-V at 25 °C settles it for all methods. Every method's barrier is along the path that is lowest by ωB97M-V, which needn't be its own lowest. Rates are Eyring's, with no tunnelling or recrossing. The continuum is that of pure water at 25 °C at every temperature, which is a rough stand-in for a hot or concentrated bath, and its own entropy is counted in the energy. Bringing molecules together costs a gas's entropy here, so a barrier from the separate reactants probably grows too fast with temperature, by roughly 15 kJ/mol in 100 K, and these rates give no reliable activation energy."}, "known_errors": "These calculations missed their check against measurements, in every method. On 31 measured rates of molecules in water, ωB97M-V's barriers are 13 kJ/mol (17%) off on average, which is over a hundredfold in rate. It orders 49 of 53 clearly different pairs of molecules' rates rightly, but its differences are about as far off as the measured ones are large. Against 19 etch rates of Si, Ge and their compounds, each taken as one site's barrier, it's 27 kJ/mol (30%) off, and orders only 16 of 21 clear pairs rightly, so it doesn't predict selectivities. Its 22 activation energies are 30 kJ/mol (51%) too low on average. No molecule tested an oxidation, fluoride's attack on Si, or any bond of Si or Ge but Si–O, and nothing tested HfO₂, ZrO₂, a low-k film or any III–V compound but AlN. In our own tests, three new searches in place of the one, with an earlier and less thorough way of following them up, moved 102 barriers by 4 kJ/mol (6%) on average, 13 of them by over 10, and by at most 26. Converging and vibrating the structures again in a triple-zeta basis on every atom moved 21 smaller cases' barriers by 1.2 kJ/mol (1.4%) on average, and by at most 4. The forces leave out the grid's response. Adding it, on a finer grid, moved 34 structures' free energies by 0.3 kJ/mol on average (0.4% of a typical barrier), and by at most 3.", "separate_reactants": {"about": "The zero of every level is the cluster alone at 1 mol/L, and the etchant together with its waters at 1 mol/L, each in the continuum.", "cluster": {"centre": "Si2", "centre's_charge": 1.52, "centre's_neighbours": [{"atoms": "Si2–Sn5", "group": "SnH₃, which leaves", "length_ang": 2.579, "bond_order": 0.88, "charge": 0.41}, {"atoms": "Si2–O1", "group": "OH", "length_ang": 1.648, "bond_order": 0.74, "charge": -0.92, "hydrogen_bonds_accepted": 0, "angle_from_the_leaving_atom": 112}, {"atoms": "Si2–O3", "group": "OH", "length_ang": 1.648, "bond_order": 0.74, "charge": -0.92, "hydrogen_bonds_accepted": 0, "angle_from_the_leaving_atom": 113}, {"atoms": "Si2–O4", "group": "OH", "length_ang": 1.647, "bond_order": 0.74, "charge": -0.92, "hydrogen_bonds_accepted": 0, "angle_from_the_leaving_atom": 112}], "highest_filled_eV": -9.431, "lowest_empty_eV": 0.665}, "etchant_with_its_waters": {"molecules": "HF + 3 H₂O", "highest_filled_eV": -11.694}}, "mechanism": "associative: the centre takes a new group, and the bond breaks afterwards", "lowest_path_found": [{"point": "the reactants' complex", "molecules": "SiSnH₆O₃ + HF + 3 H₂O", "free_energy_at_25_C_kJ_per_mol": {"ωB97M-V": 19.8, "PBE0-D3(BJ)": 15.4, "r²SCAN-D4": 13.7, "LC-ωPBE-D3(BJ)": 20.1, "ωB97M-V in C-PCM": 24.9}, "energy_without_thermal_terms_by_ωB97M-V_kJ_per_mol": -38.7, "centre": "Si2", "centre's_charge": 1.5, "centre's_neighbours": [{"atoms": "Si2–Sn5", "group": "SnH₃, which leaves", "length_ang": 2.581, "bond_order": 0.87, "charge": 0.4}, {"atoms": "Si2–O1", "group": "OH", "length_ang": 1.64, "bond_order": 0.76, "charge": -0.93, "hydrogen_bonds_accepted": 0, "angle_from_the_leaving_atom": 112}, {"atoms": "Si2–O3", "group": "OH", "length_ang": 1.653, "bond_order": 0.73, "charge": -0.9, "hydrogen_bonds_accepted": 1, "angle_from_the_leaving_atom": 109}, {"atoms": "Si2–O4", "group": "OH", "length_ang": 1.647, "bond_order": 0.75, "charge": -0.91, "hydrogen_bonds_accepted": 0, "angle_from_the_leaving_atom": 114}]}, {"point": "saddle 1", "what": "Between the two ends of its descents, Si2–F6 forms and H16 moves from F6 to O8.", "unstable_mode_per_cm": "158i", "that_mode_mostly_changes": ["Si2–F6", "F6–H16"], "free_energy_at_25_C_kJ_per_mol": {"ωB97M-V": 52.9, "PBE0-D3(BJ)": 55.1, "r²SCAN-D4": 49.2, "LC-ωPBE-D3(BJ)": 55.6, "ωB97M-V in C-PCM": 61.2}, "energy_without_thermal_terms_by_ωB97M-V_kJ_per_mol": -7.1, "centre": "Si2", "centre's_charge": 1.51, "centre's_neighbours": [{"atoms": "Si2–Sn5", "group": "SnH₃, which leaves", "length_ang": 2.568, "bond_order": 0.87, "charge": 0.39}, {"atoms": "Si2–O1", "group": "OH", "length_ang": 1.663, "bond_order": 0.73, "charge": -0.92, "hydrogen_bonds_accepted": 0, "angle_from_the_leaving_atom": 119}, {"atoms": "Si2–O3", "group": "OH", "length_ang": 1.694, "bond_order": 0.66, "charge": -0.94, "hydrogen_bonds_accepted": 0, "angle_from_the_leaving_atom": 103}, {"atoms": "Si2–O4", "group": "OH", "length_ang": 1.677, "bond_order": 0.69, "charge": -0.88, "hydrogen_bonds_accepted": 1, "angle_from_the_leaving_atom": 116}, {"atoms": "Si2–F6", "group": "F", "length_ang": 2.193, "bond_order": 0.21, "charge": -0.65, "hydrogen_bonds_accepted": 1, "angle_from_the_leaving_atom": 79}], "other_changing_bonds": [{"atoms": "F6–H16", "length_ang": 1.341, "bond_order": 0.25}, {"atoms": "O8–H16", "length_ang": 1.067, "bond_order": 0.58}]}, {"point": "intermediate 1", "what": "an adduct", "molecules": "SiSnH₆O₃F⁻ + H₃O⁺ + 2 H₂O", "free_energy_at_25_C_kJ_per_mol": {"ωB97M-V": 37.3, "PBE0-D3(BJ)": 36.1, "r²SCAN-D4": 28.1, "LC-ωPBE-D3(BJ)": 40.8, "ωB97M-V in C-PCM": 37.2}, "energy_without_thermal_terms_by_ωB97M-V_kJ_per_mol": -32.6, "centre": "Si2", "centre's_charge": 1.53, "centre's_neighbours": [{"atoms": "Si2–Sn5", "group": "SnH₃, which leaves", "length_ang": 2.598, "bond_order": 0.85, "charge": 0.36}, {"atoms": "Si2–O1", "group": "OH", "length_ang": 1.691, "bond_order": 0.68, "charge": -0.88, "hydrogen_bonds_accepted": 1, "angle_from_the_leaving_atom": 122}, {"atoms": "Si2–O3", "group": "OH", "length_ang": 1.786, "bond_order": 0.52, "charge": -0.85, "hydrogen_bonds_accepted": 1, "angle_from_the_leaving_atom": 93}, {"atoms": "Si2–O4", "group": "OH", "length_ang": 1.695, "bond_order": 0.67, "charge": -0.88, "hydrogen_bonds_accepted": 1, "angle_from_the_leaving_atom": 120}, {"atoms": "Si2–F6", "group": "F", "length_ang": 1.756, "bond_order": 0.46, "charge": -0.66, "hydrogen_bonds_accepted": 0, "angle_from_the_leaving_atom": 87}]}, {"point": "saddle 2", "what": "Between the two ends of its descents, Si2–Sn5 breaks.", "unstable_mode_per_cm": "93i", "that_mode_mostly_changes": ["Si2–Sn5"], "free_energy_at_25_C_kJ_per_mol": {"ωB97M-V": 39.8, "PBE0-D3(BJ)": 39.6, "r²SCAN-D4": 29.8, "LC-ωPBE-D3(BJ)": 55.9, "ωB97M-V in C-PCM": 43.2}, "energy_without_thermal_terms_by_ωB97M-V_kJ_per_mol": -18.3, "centre": "Si2", "centre's_charge": 1.82, "centre's_neighbours": [{"atoms": "Si2–Sn5", "group": "SnH₃, which leaves", "length_ang": 3.057, "bond_order": 0.42, "charge": -0.04}, {"atoms": "Si2–O1", "group": "OH", "length_ang": 1.664, "bond_order": 0.7, "charge": -0.86, "hydrogen_bonds_accepted": 1, "angle_from_the_leaving_atom": 87}, {"atoms": "Si2–O3", "group": "OH", "length_ang": 1.664, "bond_order": 0.7, "charge": -0.86, "hydrogen_bonds_accepted": 1, "angle_from_the_leaving_atom": 88}, {"atoms": "Si2–O4", "group": "OH", "length_ang": 1.653, "bond_order": 0.74, "charge": -0.91, "hydrogen_bonds_accepted": 0, "angle_from_the_leaving_atom": 80}, {"atoms": "Si2–F6", "group": "F", "length_ang": 1.658, "bond_order": 0.54, "charge": -0.63, "hydrogen_bonds_accepted": 0, "angle_from_the_leaving_atom": 178}], "other_imaginary_modes_counted_as_real_per_cm": ["32i"]}, {"point": "intermediate 2", "what": "an intermediate with the bond broken and a new group on the centre", "molecules": "SiH₃O₃F + SnH₃⁻ + H₃O⁺ + 2 H₂O", "free_energy_at_25_C_kJ_per_mol": {"ωB97M-V": 5.6, "PBE0-D3(BJ)": 1.3, "r²SCAN-D4": -8.6, "LC-ωPBE-D3(BJ)": 28.9, "ωB97M-V in C-PCM": 14.9}, "energy_without_thermal_terms_by_ωB97M-V_kJ_per_mol": -56.9, "centre": "Si2", "centre's_charge": 2.01, "centre's_neighbours": [{"atoms": "Si2–Sn5", "group": "SnH₃, which leaves", "length_ang": 4.498, "bond_order": 0, "charge": -0.11}, {"atoms": "Si2–O1", "group": "OH", "length_ang": 1.614, "bond_order": 0.8, "charge": -0.93, "hydrogen_bonds_accepted": 0, "angle_from_the_leaving_atom": 131}, {"atoms": "Si2–O3", "group": "OH", "length_ang": 1.619, "bond_order": 0.79, "charge": -0.92, "hydrogen_bonds_accepted": 0, "angle_from_the_leaving_atom": 61}, {"atoms": "Si2–O4", "group": "OH", "length_ang": 1.64, "bond_order": 0.72, "charge": -0.88, "hydrogen_bonds_accepted": 1, "angle_from_the_leaving_atom": 51}, {"atoms": "Si2–F6", "group": "F", "length_ang": 1.607, "bond_order": 0.62, "charge": -0.59, "hydrogen_bonds_accepted": 0, "angle_from_the_leaving_atom": 124}]}, {"point": "saddle 3", "what": "Between the two ends of its descents, H22 moves from O7 to Sn5.", "unstable_mode_per_cm": "1309i", "that_mode_mostly_changes": ["O7–H22", "Sn5–H22"], "free_energy_at_25_C_kJ_per_mol": {"ωB97M-V": 9.5, "PBE0-D3(BJ)": 7.6, "r²SCAN-D4": -6.5, "LC-ωPBE-D3(BJ)": 25.2, "ωB97M-V in C-PCM": 14.1}, "energy_without_thermal_terms_by_ωB97M-V_kJ_per_mol": -39.6, "centre": "Si2", "centre's_charge": 2.0, "centre's_neighbours": [{"atoms": "Si2–Sn5", "group": "SnH₄, which leaves", "length_ang": 4.432, "bond_order": 0, "charge": 0.14}, {"atoms": "Si2–O1", "group": "OH", "length_ang": 1.628, "bond_order": 0.77, "charge": -0.91, "hydrogen_bonds_accepted": 0, "angle_from_the_leaving_atom": 61}, {"atoms": "Si2–O3", "group": "OH", "length_ang": 1.627, "bond_order": 0.75, "charge": -0.91, "hydrogen_bonds_accepted": 1, "angle_from_the_leaving_atom": 63}, {"atoms": "Si2–O4", "group": "OH", "length_ang": 1.615, "bond_order": 0.79, "charge": -0.93, "hydrogen_bonds_accepted": 0, "angle_from_the_leaving_atom": 102}, {"atoms": "Si2–F6", "group": "F", "length_ang": 1.607, "bond_order": 0.62, "charge": -0.59, "hydrogen_bonds_accepted": 0, "angle_from_the_leaving_atom": 153}], "other_changing_bonds": [{"atoms": "Sn5–H22", "length_ang": 1.988, "bond_order": 0.57}, {"atoms": "O7–H22", "length_ang": 1.26, "bond_order": 0.36}]}, {"point": "the products' complex", "molecules": "SiH₃O₃F + SnH₄ + 3 H₂O", "free_energy_at_25_C_kJ_per_mol": {"ωB97M-V": -97.0, "PBE0-D3(BJ)": -82.5, "r²SCAN-D4": -93.1, "LC-ωPBE-D3(BJ)": -89.1, "ωB97M-V in C-PCM": -85.3}, "energy_without_thermal_terms_by_ωB97M-V_kJ_per_mol": -145.7, "centre": "Si2", "centre's_charge": 2.0, "centre's_neighbours": [{"atoms": "Si2–Sn5", "group": "SnH₄, which leaves", "length_ang": 4.51, "bond_order": 0, "charge": 0.64}, {"atoms": "Si2–O1", "group": "OH", "length_ang": 1.611, "bond_order": 0.81, "charge": -0.94, "hydrogen_bonds_accepted": 0}, {"atoms": "Si2–O3", "group": "OH", "length_ang": 1.623, "bond_order": 0.76, "charge": -0.91, "hydrogen_bonds_accepted": 1}, {"atoms": "Si2–O4", "group": "OH", "length_ang": 1.633, "bond_order": 0.75, "charge": -0.91, "hydrogen_bonds_accepted": 0}, {"atoms": "Si2–F6", "group": "F", "length_ang": 1.61, "bond_order": 0.61, "charge": -0.59, "hydrogen_bonds_accepted": 0}]}], "barrier": {"at_25_C_kJ_per_mol": {"ωB97M-V": 52.9, "PBE0-D3(BJ)": 55.1, "r²SCAN-D4": 49.2, "LC-ωPBE-D3(BJ)": 55.9, "ωB97M-V in C-PCM": 61.2}, "range_over_the_methods_kJ_per_mol": 12.0, "that_range_as_percent_of_ωB97M-V's_barrier": 23, "by_ωB97M-V_it_runs": "from the separate reactants to saddle 1", "its_parts_by_ωB97M-V_kJ_per_mol": {"energy_in_a_vacuum": -2.9, "the_continuum": -4.2, "zero_point_energy": 8.8, "thermal_enthalpy": -0.9, "minus_T_times_entropy": 52.2}, "the_same_rise_by_the_structures'_B3LYP-D4_kJ_per_mol": 57.3}, "rates": [{"celsius": 25, "barrier_by_ωB97M-V_kJ_per_mol": 52.9, "log10_of_the_rate_per_second_with_1_mol_per_L_of_etchant": {"ωB97M-V": 3.5, "PBE0-D3(BJ)": 3.1, "r²SCAN-D4": 4.2, "LC-ωPBE-D3(BJ)": 3.0, "ωB97M-V in C-PCM": 2.1}, "log10_of_the_dilute_rate_constant_from_the_separate_reactants_by_ωB97M-V_L_per_mol_s": 3.5}, {"celsius": 80, "barrier_by_ωB97M-V_kJ_per_mol": 63.2, "log10_of_the_rate_per_second_with_1_mol_per_L_of_etchant": {"ωB97M-V": 3.5, "PBE0-D3(BJ)": 3.2, "r²SCAN-D4": 4.1, "LC-ωPBE-D3(BJ)": 3.0, "ωB97M-V in C-PCM": 2.3}}], "net_reaction": {"about": "That bond's reaction with the neutral reagent, between separate molecules in the continuum with no explicit water, each at 1 mol/L but for water, which is pure. Against eight measured equilibria, ωB97M-V's net reactions are 28 kJ/mol (109%) too favourable for the four in which HF replaces a borate's OH, and 6 (47%) off on average for the rest. Against the NBS tables (Wagman et al., J. Phys. Chem. Ref. Data 11, Suppl. 2, 1982), ωB97M-V in SMD hydrates a lone HF 14 kJ/mol (43%) too weakly, and a water 4 kJ/mol (16%) too strongly, which by itself makes the side with HF too high.", "smiles": "F + O[Si](O)(O)[SnH3] >> O[Si](O)(O)F + [SnH4]", "free_energy_at_25_C_kJ_per_mol": {"ωB97M-V": -141.9, "PBE0-D3(BJ)": -124.8, "r²SCAN-D4": -141.4, "LC-ωPBE-D3(BJ)": -133.3, "CCSD(T)": -139.6, "ωB97M-V in C-PCM": -143.4}, "energy_without_thermal_terms_by_ωB97M-V_kJ_per_mol": -131.6}, "other_saddles_or_held_points": {"about": "These are the structures' own B3LYP-D4 energies, with no thermal terms, above the reactants' complex. None is on the paths above.", "list": [{"between": ["intermediate 1", "an adduct"], "is_a_saddle": true, "energy_kJ_per_mol": 31.7, "changing_bonds_ang": ["O–H 1.50", "O–H 1.27", "O–H 1.16", "O–H 1.04"]}, {"between": ["intermediate 2", "an intermediate with the bond broken and a new group on the centre"], "is_a_saddle": true, "energy_kJ_per_mol": 36.1, "changing_bonds_ang": ["Si–O 2.25", "O–H 1.08", "O–H 1.40"]}, {"between": ["intermediate 2", "an adduct"], "is_a_saddle": true, "energy_kJ_per_mol": 53.7, "changing_bonds_ang": ["Si–Sn 3.16", "O–H 1.03", "O–H 1.52"]}, {"between": ["the reactants' complex", "an adduct"], "is_a_saddle": true, "energy_kJ_per_mol": 58.9, "changing_bonds_ang": ["Si–F 2.12", "F–H 1.39", "O–H 1.05"]}]}, "starts_in_the_search": 8837, "series": ["M(OH)₃–M′H₃, in which what changes is the elements M and M′", "Si(OH)₃–SnH₃ with each etchant"], "structures_ang": {"the separate cluster": ["O 0.741 -1.498 -1.306", "Si 0.299 0.005 -0.796", "O -0.812 0.553 -1.881", "O 1.630 0.961 -0.966", "Sn -0.602 -0.007 1.621", "H 0.103 -2.224 -1.229", "H -1.271 1.389 -1.703", "H 2.364 0.856 -0.341", "H -1.789 -1.231 1.830", "H 0.660 -0.303 2.747", "H -1.324 1.498 2.024"], "the reactants' complex": ["O -0.344 1.737 1.263", "Si 0.492 0.351 1.529", "O 1.392 -0.092 0.215", "O 1.535 0.819 2.716", "Sn -1.051 -1.601 2.213", "F -2.139 1.586 -0.724", "O -0.742 0.732 -2.446", "O 0.041 -1.732 -1.507", "O 1.677 1.786 -1.852", "H -1.042 1.724 0.568", "H 0.984 -0.746 -0.407", "H 2.185 0.174 3.033", "H -1.964 -2.173 0.872", "H -2.167 -1.130 3.430", "H -0.156 -2.937 2.820", "H -0.628 -2.251 -1.030", "H -0.540 -0.205 -2.208", "H -1.532 1.199 -1.510", "H 0.129 1.202 -2.326", "H 0.502 -2.363 -2.082", "H 1.642 2.697 -1.521", "H 1.725 1.223 -1.047"], "saddle 1": ["O -1.574 2.764 -0.816", "Si -0.236 2.013 -0.176", "O 0.542 3.371 0.471", "O 0.987 1.592 -1.244", "Sn -0.546 0.474 1.857", "F -1.221 0.290 -1.110", "O -0.857 -3.308 0.638", "O -0.184 -1.858 -1.426", "O 2.193 -0.871 -1.228", "H -2.176 2.136 -1.245", "H 0.042 3.878 1.127", "H 1.699 2.253 -1.274", "H -2.151 -0.126 2.018", "H -0.172 1.247 3.357", "H 0.477 -0.911 1.783", "H -0.682 -0.924 -1.293", "H -0.416 -4.172 0.682", "H -0.526 -2.815 1.408", "H -0.423 -2.450 -0.640", "H 0.801 -1.610 -1.339", "H 1.836 0.051 -1.194", "H 2.588 -1.024 -0.356"], "intermediate 1": ["O -0.881 -1.286 0.477", "Si -0.591 0.321 0.918", "O -0.475 0.716 -0.820", "O 1.021 0.780 1.172", "Sn -2.517 2.015 1.330", "F -0.743 -0.117 2.612", "O 1.229 -0.449 -2.210", "O 0.299 -2.749 -1.496", "O 3.078 0.147 -0.508", "H -1.024 -1.860 1.244", "H 0.481 0.087 -1.665", "H 1.292 0.710 2.100", "H -2.858 3.097 0.023", "H -4.025 1.236 1.661", "H -2.252 3.038 2.699", "H -0.435 1.667 -1.002", "H 0.952 -1.418 -2.064", "H 2.063 -0.296 -1.643", "H 3.570 -0.601 -0.136", "H -0.369 -3.125 -2.090", "H 2.396 0.380 0.174", "H -0.210 -2.295 -0.775"], "saddle 2": ["O -0.751 -0.107 1.315", "Si -0.047 1.169 0.512", "O 1.124 0.844 -0.625", "O -0.204 2.700 1.114", "Sn 2.158 1.110 2.630", "F -1.258 1.255 -0.617", "O 0.499 -0.548 -2.864", "O -1.298 -2.204 -2.326", "O -2.260 -1.900 -0.039", "H -0.264 -0.464 2.073", "H 2.019 0.685 -0.290", "H -0.910 3.225 0.698", "H 1.658 1.032 4.329", "H 3.130 2.584 2.776", "H 3.506 -0.037 2.767", "H -1.736 -1.239 0.484", "H 0.744 -0.010 -2.066", "H 0.188 0.090 -3.526", "H -0.542 -1.494 -2.536", "H -3.161 -1.541 -0.090", "H -1.696 -2.058 -1.356", "H -0.899 -3.091 -2.360"], "intermediate 2": ["O 1.213 -2.018 -1.611", "Si 0.739 -2.156 -0.075", "O -0.818 -2.563 0.110", "O 1.117 -0.787 0.744", "Sn -1.921 0.435 2.465", "F 1.620 -3.375 0.493", "O -0.730 2.951 0.178", "O 1.177 1.490 -0.621", "O 0.657 0.338 -2.908", "H 0.973 -1.216 -2.135", "H 0.397 2.099 -0.292", "H 0.631 -0.591 1.591", "H -2.356 -1.074 1.553", "H -2.557 -0.253 3.992", "H -0.266 -0.249 2.811", "H -1.405 -2.017 0.691", "H -1.219 2.435 0.862", "H -0.405 3.740 0.644", "H 0.962 1.154 -1.552", "H 1.196 0.669 -0.039", "H -0.248 0.447 -3.246", "H 1.242 0.543 -3.656"], "saddle 3": ["O 1.624 -0.047 1.719", "Si 0.948 1.355 1.244", "O -0.650 1.218 0.964", "O 1.664 2.094 -0.001", "Sn -0.426 -2.425 -0.619", "F 1.206 2.324 2.499", "O -1.278 0.529 -1.611", "O 1.076 1.426 -2.574", "O -2.038 -0.596 2.291", "H 1.495 -0.852 1.178", "H 1.637 0.732 -2.958", "H 1.475 1.840 -0.938", "H -0.214 -3.972 -1.410", "H 1.148 -2.326 0.192", "H -1.350 -2.961 0.791", "H -1.185 0.907 -0.697", "H -1.176 0.547 1.496", "H -1.838 -1.462 1.886", "H -0.472 0.866 -2.093", "H 1.109 2.164 -3.206", "H -1.760 -0.686 3.217", "H -0.998 -0.676 -1.372"], "the products' complex": ["O -1.088 -2.511 -0.366", "Si -1.187 -1.219 -1.323", "O -1.512 0.112 -0.451", "O 0.063 -1.011 -2.352", "Sn 2.322 1.050 0.374", "F -2.403 -1.518 -2.335", "O -1.070 0.234 2.291", "O -0.949 2.514 -1.395", "O -0.083 -2.304 2.071", "H -0.682 -2.451 0.550", "H -1.321 1.017 -0.836", "H 0.938 -0.822 -1.979", "H 4.009 1.092 0.666", "H 1.495 1.775 1.686", "H 1.978 1.918 -1.063", "H -1.266 0.256 1.326", "H -0.372 -1.377 2.274", "H -0.336 0.860 2.400", "H 0.021 2.565 -1.448", "H -1.254 2.653 -2.306", "H 0.885 -2.260 2.028", "H 1.812 -0.573 0.189"]}, "run_times": ["search by a learned potential (OrbMol-v2) plus a model of solvation, 3 runs (11 to 22 atoms): 86 to 1,459 s each on 16 vCPUs (AMD EPYC).", "convergence of saddles, with the descents to their ends, by B3LYP-D4 in C-PCM water, in PySCF, 10 runs (22 atoms): 278 to 1,213 s each on 8 vCPUs (AMD EPYC, Intel Xeon).", "relaxation of the lowest candidates by B3LYP-D4 in C-PCM water, in PySCF, 5 runs (22 atoms): 234 to 683 s each on 8 vCPUs (AMD EPYC, Intel Xeon).", "vibrations by B3LYP-D4 in C-PCM water, in PySCF, 7 runs (22 atoms): 395 to 600 s each on 16 vCPUs (AMD EPYC).", "def2-TZVPD single points in PySCF, in four functionals in SMD water, and in ωB97M-V also in C-PCM and a vacuum, 17 runs (2 to 22 atoms): 11 to 910 s each on 4 vCPUs (AMD EPYC, Intel Xeon).", "relaxation of the lowest candidates by B3LYP-D4 in C-PCM water, in PySCF, 5 runs (2 to 11 atoms): 12 to 178 s each on 4 vCPUs (AMD EPYC).", "vibrations by B3LYP-D4 in C-PCM water, in PySCF, 5 runs (2 to 11 atoms): 7 to 194 s each on 4 vCPUs (AMD EPYC).", "search by a learned potential (OrbMol-v2) plus a model of solvation, 3 runs (2 to 8 atoms): 11 to 142 s each on 4 vCPUs (AMD EPYC)."]}